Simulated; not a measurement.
{"property": "binding of a point defect to a dislocation", "host": "AlSb", "host_structure": "zinc-blende", "dislocation": "30° Shockley partial", "burgers_vector": "1/6⟨112⟩, 2.52 Å long", "line": "⟨110⟩", "glide_plane": "{111}", "core": "Al core", "form": "glide set, with its core atoms paired along the line", "defect": "P in place of Sb", "series": ["Substitutes for Sb, and its vacancy, at the 30° Shockley partial (Al core) in AlSb, by defect", "P in place of Sb at the dislocations of AlSb, by dislocation"], "definition": "The defect's energy in the perfect crystal less that at its best place found at the core, each over the same cell without it, so that a positive value means attraction. The defect is defined by the atoms added and removed, and may take any shape. The main value has the Fermi level at the middle of each method's own gap, and on each side the charge that HSE06 makes stable there, among those found. The cores' own bands keep their filling.", "cell": "A periodic cell of 576 atoms, 17.5 Å long along the line, has two straight dislocations of opposite sign, joined by a ribbon of intrinsic stacking fault. Each lies 21 Å from the nearest other, and the cell was strained to cancel its mean stress, except along the line. The two cores are chemically unlike, and can carry opposite charges, which shifts each one's electrostatic potential. One dislocation takes the defect.", "method": "Plane-wave PAW DFT in our DFT code, at 0 K, with no vibrations or spin–orbit coupling. Every run has a cutoff of 330 eV (the middle of its fade, and below the program's default for many elements), with our DFT code's larger frozen core for Sb, and Gaussian smearing of 0.01 eV. r²SCAN relaxed the structures, at its own lattice. The values in HSE06 and a dielectric-dependent r²SCAN hybrid (9.7% exact exchange, which is 1/ε∞ in r²SCAN) are single points on those. Each supercell's energy follows our DFT code's search for lower electronic states, magnetic ones included. The reference is a perfect supercell of 576 atoms with the same length along the line. Forces are under 0.02 eV/Å, at the k-point (¼, ¼, ¼). Charged cells have Kumagai and Oba's correction, with r²SCAN's static permittivity (a mean of 11.6), and the two cells are aligned by the potential at the atoms farthest from the cores. A charge counts only where our own test finds its carriers bound to the defect, and not spread through the cell or along a core. A carrier that only a hybrid's own relaxation would trap is missed.", "search": "At the core the learned potential PET-MAD made 68 relaxations, from unlike sites and from random leaps. At each charge of the main search another learned potential relaxed 48 starts. DFT relaxed 21 structures: the lowest of those and some sites picked for their strain or bonding, and at other charges its own lowest and some with a bond opened. The perfect crystal was searched likewise, with 3 in DFT.", "known_errors": "This kind of calculation missed its small check against measurements. In Si, r²SCAN binds neutral O 44% and neutral B 90% more strongly than measured, and neutral Au 53% more weakly, though measurements average over sites. A weaker check of sites, mostly against images of nitride alloys, passed with 9 of 10: in eight cases in GaN, AlN and diamond (four from one experiment) r²SCAN puts the solute on the observed side of the core, as its size alone would, and in GaN it picks the dislocation that gathers more Al, but not the one that gathers more Mg. Binding energies in other hosts, and the charge levels, are unchecked. In 15 repeats, a cell with 1.8 times the atoms changed r²SCAN's binding by 0.025 eV (3%) on average, and by up to 0.08 eV (20%) for a charged dopant in GaAs. In 5, a longer line changed it by 0.016 eV (1%) on average. In 29 random cases, two searches from different seeds, one twice as wide and neither with exchanges of atoms, gave main values within 0.05 eV in 25. For a vacancy and an interstitial in SiC they differed by 0.6 and 0.7 eV (19 and 66%). In 6 cases the energy at some charge differed by over 0.1 eV, so the other charges and the levels are less sure. On 67 bindings in 14 semiconductors, r²SCAN in VASP differed by 0.024 eV (2%) on average, and at most by 0.18 eV (43%), for Cu in InP. That leaves out five in which VASP ended in another spin state, and those in which it gave no value. In 58 tests of r²SCAN, PBEsol and RPBE on small cells, these settings gave forces within 0.5% of those at 600 eV with the default cores.", "charge": {"at_the_core": 0, "in_the_perfect_crystal": 0}, "binding_energy_eV": {"r²SCAN": 0.22, "HSE06": 0.23, "dielectric-dependent r²SCAN hybrid": 0.23}, "by_charge": {"+2": {"r²SCAN at the core": "4 Al at 2.35–2.47 Å, 0.0 μB, but not stable while the clean core is neutral, so the core itself may hold these carriers", "r²SCAN in the perfect crystal": "leaves holes in a band"}, "+1": {"r²SCAN at the core": "4 Al at 2.40–2.44 Å, 1.0 μB, but not stable while the clean core is neutral, so the core itself may hold these carriers", "r²SCAN in the perfect crystal": "not calculated"}, "0": {"r²SCAN at the core": "4 Al at 2.40–2.44 Å, 0.0 μB", "r²SCAN in the perfect crystal": "4 Al at 2.45 Å, 0.0 μB", "binding_eV": {"r²SCAN": 0.22, "HSE06": 0.23}}, "−2": {"r²SCAN at the core": "changes the other dislocation's bonds, probably by passing carriers to it", "r²SCAN in the perfect crystal": "leaves electrons in a band"}}, "charge_levels": {"about": "Transitions between the charges that count, in eV above the perfect crystal's valence edge, so with no shallow, hydrogen-like ones. HSE06 has only the charges that r²SCAN makes stable, or nearly so, in or near its gap, at the core or in the crystal. The core's are given only within the window in which the clean core stays neutral, as judged by the clean array's bands and by opening a bond to trap two carriers.", "r²SCAN": {"crystal's_gap": 1.52, "in_the_perfect_crystal": "none found", "window": [0.14, 1.0], "at_the_core": "none found", "binding_eV_with_the_Fermi_level_at_the_window's_ends": [0.22, 0.22]}, "HSE06": {"crystal's_gap": 1.79, "in_the_perfect_crystal": "none found", "window": [0.28, 1.35], "at_the_core": "none found", "binding_eV_with_the_Fermi_level_at_the_window's_ends": [0.23, 0.23]}}, "by_place": {"about": "r²SCAN's binding at each unlike place that it relaxed, with the charge 0 there and in the perfect crystal.", "columns": ["x from the core's middle (Å)", "y", "the clean site's volume (% over the crystal's)", "nearest atoms", "binding (eV)"], "rows": [[0.1, 3.1, -0.2, "4 Al at 2.40–2.44 Å", 0.22], [0.1, 3.1, 0.3, "4 Al at 2.40–2.45 Å", 0.21], [-1.2, 6.6, -2.4, "4 Al at 2.41–2.44 Å", 0.2], [2.4, -0.6, 0.7, "4 Al at 2.41–2.46 Å", 0.08], [9.6, -11.4, 0.0, "4 Al at 2.45–2.46 Å", 0.0, "between the dislocations"], [2.3, -0.6, 9.5, "4 Al at 2.45–2.50 Å", -0.21], [-0.5, -4.1, 3.7, "4 Al at 2.42–2.56 Å", -0.31]]}, "structures_in_r²SCAN": {"about": "Of the main states. Atoms are given in Å from the guest, with z along the line, and at the core y normal to {111}. The crystal's nearest neighbours are 2.68 Å apart. A Löwdin charge depends on its basis, and suits only a comparison of the two places.", "clean_core": {"period_ang": 8.74, "in_8.74_ang_of_line": {"rings_of_3_4_5_or_7_atoms": {"5": 3}, "atoms_without_their_four_usual_neighbours": {"Al bonded to 1 Al and 3 Sb": 2}}, "shortest_and_longest_bonds_ang": {"Al–Sb": [2.63, 2.77], "Al–Al": [2.62, 2.62]}, "least_and_greatest_bond_angle_deg": [86, 129]}, "at_the_core": {"ang_from_the_core's_middle": 3.1, "side": "the extra half-plane's (compressed)", "clean_site's_Voronoi_volume_percent_over_the_crystal's": -0.2, "clean_site's_neighbours": {"Al": 4}, "nearest_atoms": "4 Al at 2.40–2.44 Å", "ang_off_its_site": 0.04, "host_atoms_that_moved_over_0.3_bonds": 0, "Lowdin_charge_e": -0.32, "moment_added_to_the_cell_muB": 0.0, "atoms": ["P 0.00 0.00 0.00", "Al -1.09 0.70 -2.02", "Al 2.29 0.73 -0.19", "Al -1.10 0.83 2.01", "Al -0.01 -2.33 0.71", "Sb 3.66 -0.18 1.89", "Sb -3.62 -0.16 -2.01", "Al 0.05 -2.50 3.34", "Sb -1.20 3.38 -2.19", "Sb 2.08 -3.63 -0.49", "Sb 2.51 3.40 -0.18", "Sb -1.23 3.48 2.12", "Sb 0.04 -0.01 4.26", "Sb -3.58 -0.17 2.30", "Sb -2.27 -3.68 0.26", "Sb 0.04 -0.06 -4.36", "Sb 3.64 -0.14 -2.39"]}, "in_the_perfect_crystal": {"nearest_atoms": "4 Al at 2.45 Å", "ang_off_its_site": 0.0, "host_atoms_that_moved_over_0.3_bonds": 0, "Lowdin_charge_e": -0.32, "moment_added_to_the_cell_muB": 0.0, "relaxation_volume_from_the_cell's_pressure_ang3": -21.3, "atoms": ["P 0.00 0.00 0.00", "Al 0.00 -2.45 0.00", "Al 2.31 0.82 0.00", "Al -1.15 0.81 -2.00", "Al -1.15 0.81 2.00", "Sb -1.24 3.51 -2.15", "Sb -1.24 3.51 2.15", "Sb -3.72 0.00 2.15", "Sb 3.72 0.00 2.15", "Sb 2.48 3.51 0.00", "Sb -3.72 0.00 -2.15", "Sb 1.24 -3.51 2.15", "Sb 3.72 0.00 -2.15", "Sb 1.24 -3.51 -2.15", "Sb -2.48 -3.51 0.00", "Sb 0.00 0.00 -4.31", "Sb 0.00 0.00 4.31"]}}, "run_times": ["r²SCAN relaxation of the host alone in the dipole's cell, with a search for lower electronic states, in our DFT code (576 atoms): 37 s on one H100.", "a search of a defect's sites and shapes, with the learned potential PET-MAD, 2 runs (576 atoms): 138 to 149 s each on 16 vCPUs (AMD EPYC, Intel Xeon).", "r²SCAN relaxation of the defect in the dipole's cell, with a search for lower electronic states, in our DFT code, 21 runs (576 atoms): 34 to 210 s each on one H100.", "relaxations with a learned potential, and not DFT, 7 runs (576 atoms): 2 to 8 s each on one shared H100.", "r²SCAN relaxation of the host after the guest has left, in the dipole's cell, with a search for lower electronic states, in our DFT code (576 atoms): 57 s on one H100.", "HSE06 single point of the defect in the dipole's cell, with a search for lower electronic states, in our DFT code, 4 runs (576 atoms): 61 to 64 s each on one H100.", "HSE06 single point of the host alone in the dipole's cell, with a search for lower electronic states, in our DFT code (576 atoms): 66 s on one H100.", "r²SCAN relaxation of carriers that the clean core traps, in the dipole's cell, with a search for lower electronic states, in our DFT code, 2 runs (576 atoms): 34 to 206 s each on one H100.", "HSE06 single point of carriers that the clean core traps, in the dipole's cell, with a search for lower electronic states, in our DFT code (576 atoms): 61 s on one H100.", "dielectric-dependent r²SCAN hybrid single point of the defect in the dipole's cell, with a search for lower electronic states, in our DFT code (576 atoms): 90 s on one H100.", "dielectric-dependent r²SCAN hybrid single point of the host alone in the dipole's cell, with a search for lower electronic states, in our DFT code (576 atoms): 89 s on one H100.", "r²SCAN relaxation of the host alone in the perfect supercell, with a search for lower electronic states, in our DFT code (576 atoms): 31 s on one H100.", "r²SCAN relaxation of the defect in the perfect supercell, with a search for lower electronic states, in our DFT code, 3 runs (576 atoms): 33 to 47 s each on one H100.", "HSE06 single point of the defect in the perfect supercell, with a search for lower electronic states, in our DFT code (576 atoms): 64 s on one H100.", "HSE06 single point of the host alone in the perfect supercell, with a search for lower electronic states, in our DFT code (576 atoms): 67 s on one H100.", "dielectric-dependent r²SCAN hybrid single point of the defect in the perfect supercell, with a search for lower electronic states, in our DFT code (576 atoms): 94 s on one H100.", "dielectric-dependent r²SCAN hybrid single point of the host alone in the perfect supercell, with a search for lower electronic states, in our DFT code (576 atoms): 93 s on one H100."]}